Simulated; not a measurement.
{"formula": "BaPdPtAl2", "space_group": "P4/nmm", "property": "orbital make-up of the electronic states", "method": {"name": "r²SCAN, with Löwdin's projections of the states", "program": "our DFT code", "known_error": "In our tests on 61 crystals, our DFT code and VASP agreed within 0.05 eV on a centre and 1 point on a share nine times in ten, but another choice of orbitals often changes a share by 10 to 60% of itself, and typically moves a centre by 0.1 eV, or by 0.3 for an early metal's d and 0.7 for a metal's p."}, "notes": ["Our DFT code projects the states on free atoms' orbitals, made orthogonal by Löwdin's method, and our own script averages over energy, so counts and shares are approximate.", "A shell's centre is the mean energy of the middle 80% of its filled states, over all its element's atoms, and its marks are the means around their 10% and 90% points. Its count includes its share of the bonds, so a formally empty shell has one too.", "Energies are from the Fermi level, and states are counted down to −12 eV, or −17 for Ba 5p and Al 3p. A shell may have gaps between its marks, so its centre is a mean and needn't be a level. Weight in a distant band can pull a mark far out, and the centre too.", "Densities of states are of both spins, and are converged to about 5%, except beside narrow peaks and in dips. Those at the Fermi level are averaged over about 0.1 eV, so beside a steep edge they take in its tail.", "The rest of the states lies in shells that aren't named, such as most elements' outer s, or in no orbital, as between the atoms. Most metals' empty p shells aren't projected on, so their neighbours' counts and shares take in part of that weight.", "The empty d shell of Ba is projected on for the shares, and not for the counts.", "The d shell of Ba is wide enough to take in part of the neighbours' states, so its weight at the Fermi level can be too high.", "These states are calculated without spin–orbit coupling, which would split Ba 5p and Pt 5d."], "values": {"filled_shells": {"Ba 5p": {"electrons_per_atom": 5.9, "centre_eV": -13.29, "lower_mark_eV": -13.4, "upper_mark_eV": -11.7}, "Pd 4d": {"electrons_per_atom": 9.4, "centre_eV": -3.52, "lower_mark_eV": -4.8, "upper_mark_eV": -2.5}, "Pt 5d": {"electrons_per_atom": 9.2, "centre_eV": -3.53, "lower_mark_eV": -4.7, "upper_mark_eV": -2.4}, "Al 3p": {"electrons_per_atom": 2.2, "centre_eV": -3.01, "lower_mark_eV": -7.3, "upper_mark_eV": -0.3}}, "states_at_the_fermi_level_per_eV_per_atom": 0.56, "mean_states_per_eV_per_atom_in_ranges_from_the_fermi_level": {"−1.5 to 0 eV": 0.38, "−0.3 to 0 eV": 0.56, "0 to 0.3 eV": 0.58, "0 to 1.5 eV": 0.52}, "shares_at_the_fermi_level_percent": {"Al 3p": 46, "Ba 5d": 21, "Pt 5d": 10, "Pd 4d": 8, "the rest": 15}, "states_at_the_fermi_level_per_eV_per_atom_of_its_element": {"Ba 5d": 0.6, "Pd 4d": 0.21, "Pt 5d": 0.27, "Al 3p": 0.65}}, "structure": {"origin_choice": 2, "cell": {"a": 4.519, "c": 10.334}, "sites": [["Ba", "2c", 0.25, 0.25, 0.2441], ["Pd", "2a", 0.75, 0.25, 0], ["Pt", "2c", 0.25, 0.25, 0.6245], ["Al", "2b", 0.75, 0.25, 0.5], ["Al", "2c", 0.25, 0.25, 0.8854]], "relaxed_in": "r²SCAN", "starting_structure": "a calculated one from the Open Quantum Materials Database"}, "ground_state": {"method": "r²SCAN", "program": "our DFT code", "energy_above_hull_meV_per_atom": 71, "magnetic_order": "none"}, "notes_on_the_results": {"notes": ["Within 1.5 eV of the Fermi level the density of states, per eV and atom and averaged over about 0.1 eV, is highest (0.66) at +0.55 eV. Within 1.5 eV of the Fermi level it is lowest (0.22) at −1.40 eV."]}, "run_times": {"this_property": ["Our DFT code, r²SCAN single point with density of states, 2 runs (10 atoms, 256 k-points, 1,575-point k-mesh for the density of states): 10 to 12 s each on 16 vCPUs (AMD EPYC).", "Of these, the runs added for the analysis of the shells (methods run: r²SCAN) used 3.2 vCPU-minutes.", "Of these, the runs added for the analysis of the Fermi level (methods run: r²SCAN) used 2.7 vCPU-minutes.", "A calculation may also rest on runs that weren't added for it."]}}